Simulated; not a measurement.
{"formula": "SrLaIr", "space_group": "P2_1/m", "property": "plasma frequency and Fermi velocity", "method": {"name": "r²SCAN", "program": "The DFT code and BoltzTraP2 26.3.1", "known_error": "In our tests on 28 metals, its plasma frequencies missed the measured ones by 13% in the median and were mostly too high, most of all in the magnets Fe and FeSn, at 1.7 and 2.6 times the measured."}, "notes": ["BoltzTraP2 interpolated the bands from 6076 irreducible k-points. The sums over the Fermi surface are at 300 K, without spin–orbit coupling. The plasma frequency is Drude's, unscreened. All electrons are taken to have one mean free path λ, which isn't calculated. Correlations that make electrons heavier are left out."], "structure": {"cell": {"a": 5.554, "b": 4.667, "c": 7.674, "beta": 104.18}, "sites": [["Sr", "2e", 0.252, 0.25, 0.4286], ["La", "2e", 0.2351, 0.25, 0.9399], ["Ir", "2e", 0.6985, 0.25, 0.8147]], "relaxed_in": "r²SCAN", "starting_structure": "a calculated one from the Alexandria database"}, "values": {"plasma_frequency_eV": 2.34, "rms_fermi_velocity_1e5_m_per_s": 3.94, "resistivity_times_mean_free_path_1e-16_ohm_m2": 38.1, "lowest_plasma_frequency_eV": 1.85, "highest_plasma_frequency_eV": 2.62, "resistivity_times_mean_free_path_along_best_axis_1e-16_ohm_m2": 32.1, "resistivity_times_mean_free_path_along_worst_axis_1e-16_ohm_m2": 51.6}, "ground_state": {"method": "r²SCAN", "program": "dft", "energy_above_hull_meV_per_atom": 23, "magnetic_order": "none"}, "notes_on_the_results": {"notes": ["The plasma frequency is 2.62 eV at 4° from a, 2.48 along b and 1.85 at 4° from the normal to the ab plane, with a root mean square of 2.34. On their own k-mesh, these sums have 0.43 states per eV and atom at the Fermi level.", "The resistivity times λ is 32.1 × 10⁻¹⁶ Ω m² at 10° from a, 35.5 along b and 51.6 at 10° from the normal to the ab plane, with a harmonic mean of 38.1."]}, "run_times": {"this_property": ["r²SCAN single point with band energies, 11 runs (6 atoms, 240 k-points): from 15 s (bands at 117 k-points) to 44 s (bands at 2,180 k-points) on 16 vCPUs (AMD EPYC), summing to 5.0 min.", "BoltzTraP2, band interpolation and Boltzmann transport, 4 runs (6 atoms, 4 bands): from 2 s (117 irreducible k-points) to 17 s (2,180 irreducible k-points) on 4 vCPUs (Intel Xeon), summing to 25 s.", "BoltzTraP2, band interpolation and Boltzmann transport (6 atoms, 4 bands, 6,076 irreducible k-points): 91 s on 32 vCPUs (AMD EPYC).", "Together these used 2.2 vCPU-hours."]}}